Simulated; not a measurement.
{"material": "amorphous Si₅₄Al₂₈Ge₁₈ oxide", "nominal_atomic_percent": {"Al": 9.79, "Ge": 6.29, "O": 65.03, "Si": 18.88}, "how_its_cells_were_made": "The learned potential PET-MAD-S 1.6 cooled 6 melts of about 101 atoms (starting temperature 3900 to 4500 K) at 86 to 99 K/ps, with its pressure corrected to DFT's, to 45% of their starting temperature, and then to 300 K in a few ps. VASP, in r²SCAN+rVV10 without spin, then relaxed each glass's atoms and volume at 0 K. Springs kept the hot anions from pairing. So fast a quench leaves more disorder than a real glass has, and the composition may really crystallise or unmix.", "cell": "Number 6 of 6. One cell's values scatter about the glass's.", "atoms_in_the_cell": {"Al": 10, "Ge": 7, "O": 67, "Si": 19}, "structure": {"method": "A learned potential's quench, last relaxed in r²SCAN+rVV10 by our DFT code.", "cubic_cell_side_angstrom": 11.448, "positions_angstrom": {"Al": [[3.61, 2.04, 8.96], [8.23, 9.03, 5.51], [1.02, 7.77, 8.35], [6.02, 11.04, 6.25], [10.29, 9.44, 3.48], [9.68, 10.79, 1.29], [1.29, 10.88, 4.18], [8.2, 6.95, 3.37], [3.01, 8.36, 3.69], [11.18, 9.64, 6.41]], "Ge": [[5.15, 10.77, 9.19], [8.17, 9.64, 10.12], [2.09, 4.78, 8.25], [5.66, 8.19, 7.23], [9.34, 5.06, 0.78], [7.9, 2.44, 4.24], [0.02, 3.3, 6.57]], "O": [[11.43, 8.15, 7.07], [10.91, 5.51, 0.16], [0.12, 0.52, 3.62], [5.67, 7.74, 8.88], [8.78, 9.86, 0.24], [2.81, 1.8, 10.47], [5.08, 9.92, 7.42], [2.39, 6.57, 7.73], [7.49, 5.98, 4.63], [6.59, 10.36, 10.05], [9.41, 1.19, 7.44], [2.04, 9.0, 8.98], [4.02, 5.65, 0.92], [5.32, 4.25, 5.16], [0.47, 11.08, 7.01], [5.41, 5.79, 3.07], [3.42, 3.69, 8.33], [0.88, 4.72, 6.99], [3.19, 2.68, 5.47], [7.05, 8.09, 2.86], [6.04, 6.49, 10.97], [7.17, 3.74, 3.4], [9.24, 10.42, 8.96], [3.91, 10.19, 10.26], [2.02, 9.82, 2.84], [8.92, 10.54, 2.95], [4.65, 7.14, 6.35], [3.4, 4.22, 3.27], [10.08, 4.96, 9.14], [1.88, 9.1, 0.25], [1.25, 4.76, 9.76], [7.14, 1.06, 3.49], [4.91, 0.8, 5.88], [11.12, 9.77, 1.85], [5.02, 1.0, 8.88], [2.54, 0.08, 5.09], [2.91, 6.84, 2.9], [9.41, 10.12, 6.36], [7.25, 8.24, 6.63], [8.98, 6.1, 2.08], [2.71, 1.05, 7.54], [8.19, 4.88, 10.91], [9.48, 3.37, 1.1], [9.78, 3.63, 6.55], [7.07, 10.31, 4.87], [0.95, 0.32, 9.55], [1.41, 0.12, 0.75], [9.58, 2.19, 4.02], [8.1, 7.92, 9.91], [10.04, 0.94, 1.08], [8.14, 3.27, 8.56], [2.99, 5.33, 5.58], [0.45, 2.2, 7.85], [0.16, 2.76, 2.38], [7.56, 2.42, 5.98], [2.44, 8.01, 5.33], [0.09, 9.65, 4.67], [4.62, 8.96, 3.68], [0.15, 7.1, 9.65], [9.24, 8.23, 4.26], [0.32, 2.33, 11.24], [7.42, 5.75, 8.7], [3.56, 7.52, 10.58], [6.27, 10.39, 2.26], [4.97, 8.23, 1.18], [7.26, 11.26, 7.39], [0.51, 2.74, 5.01]], "Si": [[1.41, 1.17, 10.89], [2.84, 8.95, 10.35], [3.36, 1.15, 5.93], [6.85, 6.93, 9.65], [1.29, 10.07, 1.36], [5.7, 8.84, 2.49], [8.67, 2.63, 7.17], [7.32, 10.94, 3.33], [4.65, 6.96, 0.19], [3.07, 6.82, 6.19], [8.83, 11.14, 7.58], [11.17, 2.07, 3.77], [8.49, 4.68, 9.32], [3.73, 4.08, 4.87], [6.35, 4.98, 4.12], [11.31, 5.6, 10.04], [3.87, 5.62, 2.53], [10.74, 2.37, 1.05], [1.07, 0.71, 7.99]]}}, "density": {"method": "The volume that VASP's r²SCAN+rVV10 gave after the learned potential's quench.", "known_error": "It was 4% from the measured density (root mean square) in 45 oxide glasses and dense films.", "g_per_cm3": 2.64}, "thermal_conductivity": {"method": "Calculated by the harmonic theory of Allen and Feldman, in r²SCAN+rVV10 without spin, by our plane-wave PAW DFT code. That relaxed the cell's atoms again at its volume, to 0.003 eV/Å, and found its force constants by perturbation theory, at 500 eV and Γ. They were interpolated to 4×4×4 wavevectors, with the long-ranged forces of the Born charges. A mode's diffusivity sums its couplings to the others by the heat flux, and we gave that sum's delta function a Gaussian's standard deviation of 1.4 meV, which is four spacings of the lower half of the modes. The modes have Bose–Einstein statistics, and the structure is frozen at every temperature. Anharmonicity, the long free paths of sound waves, any electrons' heat and a film's interfaces are left out.", "known_error": "It usually reads low, and it failed its check on films. For about 55 bulk oxide glasses at room temperature, it gave a median 0.8 of the measured value, and 0.65 to 1.1 for eight in ten. About a quarter of those were measured as diffusivities, which we multiplied by our own heat capacities. For 19 oxide and nitride films the median was 0.8 too, but that range was 0.5 to 1.6, and it predicted the changes between one laboratory's films no better than assuming none. In–Zn and In–Ga–Zn oxides read 0.45 to 0.75, and no oxide of Hf or Zr could be checked. Other temperatures are nearly unchecked, and the cold values can be much lower still, as Si₃N₄'s was at 100 K.", "at_300_k_w_per_m_k": 0.754, "along_x_y_and_z_at_300_k_w_per_m_k": [0.685, 0.746, 0.831], "by_temperature_w_per_m_k": {"100 K": 0.392, "150 K": 0.535, "200 K": 0.632, "250 K": 0.702, "300 K": 0.754, "400 K": 0.826, "500 K": 0.871, "600 K": 0.901}}, "dielectric_response": {"method": "Perturbation theory in r²SCAN+rVV10 by our DFT code, on a shifted 2×2×2 mesh, with the ions' part from the harmonic modes at Γ. One soft mode can dominate that part in a cell.", "known_error": "These weren't themselves checked against measurements. In 356 oxide cells both constants were a median 2% above those of a method in VASP, whose static constant erred by about 25% against measured oxides. That one was 1.6 to 1.8 times too high for five of nine films with much La or Zr, and only 0.4 to 0.6 of the four highest measured constants, those of Nb₂O₅, SrTa₂O₆, LaLuO₃ and a bismuth borate.", "electronic_dielectric_constant": 2.32, "static_dielectric_constant": 4.83, "mean_born_charges_e": {"Al": 2.67, "Ge": 3.18, "O": -1.63, "Si": 3.17}}, "run_times": ["r²SCAN+rVV10 relaxation, perturbation theory with a field and Allen–Feldman sums in our DFT code (103 atoms): 480 s on 16 vCPUs (AMD EPYC)."]}